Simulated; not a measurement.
{"formula": "Ta3Ir5", "space_group": "Cmmm", "property": "magnetic moments under pressure", "method": {"name": "r²SCAN, from cells of slightly less and more volume with the shape and atoms relaxed, at 0 K", "program": "dft", "known_error": "In our tests of r²SCAN on three strongly magnetic metals, the net moment's fall with pressure was within 12% of the measured one in two of them, but three times too small in YFe₂, and in 29 crystals whose d ln m/d ln V was 1 or more, another meta-GGA found no magnetic order in half, and typically differed by a factor of two in the rest."}, "notes": ["The values leave out spin–orbit coupling."], "caution": "Some of these results are doubtful; see the notes after them.", "structure": {"cell": {"a": 7.739, "b": 8.053, "c": 3.961}, "sites": [["Ta", "2a", 0, 0, 0], ["Ta", "4j", 0, 0.2711, 0.5], ["Ir", "2b", 0.5, 0, 0], ["Ir", "4e", 0.25, 0.25, 0], ["Ir", "4h", 0.2424, 0, 0.5]], "relaxed_in": "r²SCAN", "starting_structure": "a calculated one from the Alexandria database"}, "values": {"log_moment_slope_with_log_volume": null, "hydrostatic_bulk_modulus_GPa": 307}, "ground_state": {"method": "r²SCAN", "program": "dft", "energy_above_hull_meV_per_atom": 49, "magnetic_order": "antiferromagnetic"}, "notes_on_the_results": {"notes": ["With 2% less and more volume (steps of 0.02 in ln V), and the shape and atoms relaxed, in the same magnetic order, the pressure changes by +6.45 and −5.83 GPa, which is a bulk modulus of 307 GPa. Each 1% of volume changes a by 0.26%, b by 0.40% and c by 0.34%.", "The integral of the spin density's size, which is 0.07 μB per atom, changes by +9.54% when squeezed and by −19.70% when stretched. Those make no single slope, as where the spin state changes. The squeezed side alone gives a d ln m/d ln V of −4.77 and the stretched side −9.85, and neither counts as a result.", "The remaining notes are on the crystal's structure and ground state.", "Only some starts reach its moments, and DFT often gives such a metal moments that the real one lacks, so this one's may not be real."]}, "run_times": {"this_property": ["r²SCAN relaxation in a fixed cell, 9 runs (16 atoms, 384 k-points, spin-polarised): from 44 s (2 steps) to 3.0 min (4 steps) on 16 vCPUs, summing to 15 min."]}}